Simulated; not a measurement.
{"formula": "Yb2Sn", "space_group": "P6_3/mmc", "property": "band gap", "method": {"name": "HSE06, without phonons or spin–orbit coupling", "program": "dft", "known_error": "In our tests HSE06 closed several narrow gaps, of up to 0.3 eV, and an optical one of 0.75 eV. A zero can also be false where the real crystal has a lower symmetry."}, "notes": ["The remaining notes are on the crystal's structure and ground state.", "r²SCAN binds trivalent Yb too weakly, by about 0.6 eV for each Yb atom beyond its usual error, and divalent YbCl₂ by 0.4, in our tests against measurement. It also puts Yb's filled 4f levels too high, which narrows the gap of a compound of divalent Yb or closes it."], "caution": "The crystal's structure or ground state is in some doubt; see the notes after the results.", "values": {"band_gap_eV": 0.0, "band_gap_with_spin_orbit_eV": null}, "structure": {"cell": {"a": 5.323, "c": 6.847}, "sites": [["Yb", "2a", 0, 0, 0], ["Yb", "2c", "1/3", "2/3", 0.25], ["Sn", "2d", "1/3", "2/3", 0.75]], "relaxed_in": "r²SCAN", "starting_structure": "a measured one from the Crystallography Open Database"}, "ground_state": {"method": "r²SCAN", "program": "dft", "energy_above_hull_meV_per_atom": 0, "band_gap_eV": 0.0, "band_gap_with_spin_orbit_eV": 0.0, "magnetic_order": "none"}, "notes_on_the_results": {"notes": ["HSE06 with spin–orbit coupling wasn't run, since so plain a metal would have no gap with it either.", "The remaining notes are on the crystal's structure and ground state.", "One compound that might be among its lowest competing phases, Yb₅Sn₃ (from the Materials Project, space group P6_3/mcm, with 16 atoms in its primitive cell), went uncalculated, so the energy above the hull may be too low.", "Learned potentials relaxed some other structures of this formula and put them higher, and DFT didn't calculate them, so one may still be lower.", "Spin–orbit coupling takes the ground state's density of states at the Fermi level from 0.73 to 7.49 per eV per atom. So large a change may come from a sharp peak, and is then unreliable."]}, "run_times": {"this_property": ["HSE06 single point with band energies (6 atoms, 100 k-points, bands at 10 k-points): 3.0 min on 16 vCPUs (AMD EPYC)."]}}